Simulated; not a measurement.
{"formula": "La5Ru2Au", "space_group": "I4/mcm", "property": "Mössbauer parameters", "of": {"nucleus": "99Ru"}, "method": {"name": "r²SCAN", "program": "dft", "known_error": "In our tests its isomer shifts missed 11 measured ones by 0.06 mm/s on average, of a range of 1.9."}, "notes": ["The parameters are for atoms at rest. Velocities are for the γ ray of 89.4 keV. The coupling is eQVzz, for the excited level's tabulated quadrupole moment Q of +231 mb (Stone, IAEA, INDC(NDS)-0833, 2021).", "The isomer shift is against Ru metal, from the density at the nucleus by a straight line that is fitted to the measured shifts of 11 sites. Four of those are complex ions, which we calculated in salts of our own choice. We haven't compared this nucleus's calculated couplings with measured ones.", "Spin–orbit coupling is left out, which can move the gradients at and beside Au. In our tests it moved some heavy elements' by next to nothing, and Bi's in Bi₂Se₃ by over half."], "structure": {"cell": {"a": 7.893, "c": 14.145}, "sites": [["La", "4c", 0, 0, 0], ["La", "16l", 0.1659, 0.6659, 0.1324], ["Ru", "8h", 0.3582, 0.8582, 0], ["Au", "4a", 0, 0, 0.25]], "relaxed_in": "r²SCAN", "starting_structure": "a calculated one from the Alexandria database"}, "values": {"sites": {"Ru": {"isomer_shift_mm_per_s": 0.19, "quadrupole_coupling_mm_per_s": -0.32, "Vzz_1e21_V_per_m2": -4.15, "asymmetry": 0.43, "Vzz_axis": "at right angles to c (towards a neighbouring Ru)"}}}, "ground_state": {"method": "r²SCAN", "program": "dft", "energy_above_hull_meV_per_atom": 20, "magnetic_order": "none"}, "notes_on_the_results": {"notes": ["By Löwdin's projections, Ru's d orbitals hold 7.52 electrons, and dxy + dx²−y² − (dxz + dyz)/2 − dz² is +0.07, with z along the axis of Vzz. These counts move charge from anions to cations, so they compare only between sites with like neighbours, and to about 0.03 electron. A positive imbalance makes Vzz more positive, but uneven p orbitals, which aren't counted, often outweigh it."]}, "run_times": {"this_property": ["r²SCAN single point with electric field gradients (16 atoms, 432 k-points): 20 s on 16 vCPUs (AMD EPYC).", "r²SCAN single point with electric field gradients (16 atoms, 200 k-points): 34 s on 4 vCPUs (AMD EPYC).", "r²SCAN single point (16 atoms, 200 k-points): 62 s on 4 vCPUs (AMD EPYC).", "Together these used 12 vCPU-minutes."]}}